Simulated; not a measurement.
{"formula": "Cu2MgInS4", "space_group": "I-42m", "property": "magnetic ground state among collinear orders", "method": {"name": "r²SCAN", "program": "dft", "known_error": "On metals with no moment on V to Ni or in an f shell in our tests, it told rightly whether a magnet has a net moment or is an antiferromagnet in 4 of 7, gave moments to 7 of 18 that have no magnetic order, and made weak magnets' moments several times too large. Its competing phases and elements may have used any of our builds. Put on one zero, their energies agreed within 0.13 meV per atom in nine of ten, but about one magnetic run in fifty ended in another state."}, "notes": ["The moments are spins alone, and a site's is that within a sphere whose radius is about 0.4 of its atom's shortest bond."], "caution": "Some of these results are doubtful; see the notes after them.", "structure": {"cell": {"a": 5.48, "c": 10.99}, "sites": [["Cu", "4d", 0, 0.5, 0.25], ["Mg", "2a", 0, 0, 0], ["In", "2b", 0, 0, 0.5], ["S", "8i", 0.2472, 0.2472, 0.1371]], "relaxed_in": "r²SCAN", "starting_structure": "a calculated one from the Alexandria database"}, "values": {"magnetic_order": "ferromagnetic", "kind_of_order_is_decided_in_this_method": false, "net_moment_μB_per_formula_unit": 0.5, "magnetisation_T": 0.036, "site_moments_μB": {"Cu": 0.14, "S": 0.04}, "spin_polarisation_at_fermi_level_percent": -36, "list_of_orders": [{"order": "parallel spins", "energy_meV_per_magnetic_atom": -1.6}, {"order": "no moments", "energy_meV_per_magnetic_atom": 0}]}, "ground_state": {"method": "r²SCAN", "program": "dft", "energy_above_hull_meV_per_atom": 49}, "notes_on_the_results": {"notes": ["By their coarse meshes of k-points, the list's energies can be several meV off.", "The polarisation is averaged over about 0.1 eV, and is negative since it favours the minority spin.", "The magnetic order is undecided, since the lowest states are too close to rank with confidence. One of them has no moments, and the values are for another. DFT often gives a metal weak moments that the real one lacks, so this one's may not be real.", "No state is clearly lower than this one, of those found from nine collinear starts. The list's distances and energies, per Cu, are from rougher runs with fewer k-points, on the structure relaxed from parallel spins. With the full k-points, and relaxed only where that promised a gain, the best other state lies 1.1 meV per Cu higher. One rougher run, whose opposed spins are slight within the atomic spheres, ended 0.4 meV per Cu above parallel spins, and isn't counted among the other states.", "It isn't a half-metal: the majority spin has a gap of 1.62 eV, but the Fermi level lies 0.27 eV below it."]}}